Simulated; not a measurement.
{"formula": "LiIrF6", "space_group": "R-3", "property": "phonon spectrum", "method": {"name": "harmonic phonons by finite displacements in r²SCAN", "program": "The DFT code for the forces and phonopy 4.13 for the interpolation, with our own scripts for the force constants and sums", "known_error": "In our tests of r²SCAN on magnetic insulators, mostly with a U, the highest optical frequency at Γ, without any longitudinal shift, was typically 1% from the measured one and at worst 35% (17 crystals), and the entropy, which lacks the spins' part, up to 22% too low (4)."}, "notes": ["The force constants are from frozen waves at 8 distinct wavevectors, on a superlattice that is at least 9 Å across.", "In its magnetic state the force constants repeat in a cell 2 times the primitive one, in which modes are counted.", "The LO–TO splitting is from Born charges and ε∞ found by perturbation theory with PBEsol+U, on the crystal as relaxed in PBEsol+U, with a U of 2.5 eV on Ir, so the longitudinal modes and the highest frequency are less sure than the rest.", "The modes are counted in a larger cell than the crystal's primitive one, and each wave holds several of the crystal's own. So Γ, the zone's boundary and a wave that doubles the cell are here the larger cell's, and no frequency counts as the crystal's value at one of those.", "The sums over the modes are given whether or not the crystal survives to each temperature, and leave out anharmonicity, thermal expansion and the spins' part.", "An instability between the calculated wavevectors could be missed, as could a weak one to a uniform strain.", "The Debye temperature is that of a Debye spectrum with the same mean frequency, and can lie far from the usual one, which rests on the sound waves.", "Wavevectors q are in the reciprocal axes of the conventional cell.", "The values leave out spin–orbit coupling.", "The remaining notes are on the crystal's structure and ground state.", "The magnetic orders were compared without spin–orbit coupling, which is strong on Ir, and can change which is lowest.", "r²SCAN can choose the wrong magnetic order, or give one to a crystal that really has none."], "caution": "Some of these results are doubtful; see the notes after them.", "values": {"has_imaginary_modes": false, "highest_frequency_cm-1": 695, "dispersion_in_the_larger_cell_cm-1": {"(ζ, 0, 0)": {"ζ = 0": [0, 0, 0, 48, 61, 64, 88, 99, 104, 109, 111, 151, 157, 198, 199, 203, 214, 221, 223, 240, 243, 244, 245, 258, 267, 267, 272, 273, 282, 289, 297, 303, 332, 349, 349, 367, 377, 462, 606, 608, 615, 615, 621, 632, 660, 672, 676, 677], "ζ = 3/4*": [36, 42, 45, 59, 69, 76, 96, 104, 105, 112, 127, 135, 163, 193, 206, 209, 215, 224, 225, 235, 243, 244, 245, 253, 260, 266, 274, 276, 285, 285, 298, 299, 308, 320, 357, 364, 416, 420, 606, 607, 609, 616, 633, 634, 653, 664, 676, 677], "ζ = 3/2": [22, 53, 56, 59, 59, 81, 87, 96, 106, 119, 121, 124, 135, 187, 190, 204, 212, 219, 224, 228, 229, 232, 250, 254, 256, 256, 271, 276, 285, 287, 300, 309, 319, 325, 357, 382, 391, 456, 604, 610, 612, 616, 618, 635, 653, 657, 661, 695]}, "(ζ, ζ, 0)": {"ζ = 0": [0, 0, 0, 48, 61, 64, 88, 99, 104, 109, 111, 151, 157, 198, 199, 203, 214, 223, 223, 240, 243, 243, 245, 260, 267, 267, 272, 276, 282, 289, 298, 303, 332, 344, 349, 367, 380, 462, 606, 608, 610, 615, 621, 634, 660, 672, 676, 678], "ζ = 1/3*": [30, 37, 41, 61, 72, 80, 93, 101, 104, 106, 116, 126, 162, 176, 201, 202, 207, 215, 223, 224, 234, 242, 253, 258, 260, 264, 271, 273, 274, 283, 284, 299, 314, 330, 351, 356, 389, 422, 608, 613, 614, 628, 632, 633, 656, 658, 663, 679], "ζ = 1/2": [37, 57, 59, 60, 66, 82, 87, 98, 100, 105, 111, 126, 133, 182, 201, 202, 208, 211, 223, 236, 236, 241, 250, 254, 260, 265, 266, 268, 272, 295, 303, 303, 316, 317, 319, 363, 369, 436, 603, 611, 622, 625, 628, 640, 646, 658, 659, 680]}, "(0, 0, ζ)": {"ζ = 0": [0, 0, 0, 48, 61, 64, 88, 99, 104, 109, 111, 151, 157, 198, 200, 203, 214, 215, 223, 240, 243, 245, 246, 264, 267, 267, 272, 274, 279, 289, 303, 306, 328, 333, 349, 367, 400, 462, 606, 608, 612, 615, 620, 621, 660, 672, 676, 685], "ζ = 3/4*": [36, 38, 55, 58, 64, 77, 100, 104, 105, 107, 118, 143, 171, 184, 202, 205, 210, 211, 224, 227, 238, 241, 245, 252, 260, 262, 274, 274, 285, 289, 293, 294, 326, 332, 354, 371, 395, 459, 605, 605, 611, 615, 618, 641, 657, 662, 664, 692], "ζ = 3/2": [22, 53, 56, 59, 59, 81, 87, 96, 106, 119, 121, 124, 135, 187, 190, 204, 212, 219, 224, 228, 229, 232, 250, 254, 256, 256, 271, 276, 285, 287, 300, 309, 319, 325, 357, 382, 391, 456, 604, 610, 612, 616, 618, 635, 653, 657, 661, 695]}}, "density_of_states": {"bin_width_cm-1": 40, "percent_of_modes": [2, 10, 10, 3, 4, 15, 14, 10, 3, 3, 2, 1, 0, 0, 0, 12, 8, 1]}, "mean_frequency_cm-1": 301, "mean_frequency_by_element_cm-1": {"Li": 304, "Ir": 197, "F": 318}, "debye_temperature_of_the_mean_frequency_K": 577, "widest_gap_cm-1": 125, "branch_groups": [{"branches": 38, "range_cm-1": [0, 476], "kinetic_energy_percent": {"F": 71, "Li": 16, "Ir": 13}}, {"branches": 10, "range_cm-1": [601, 695], "kinetic_energy_percent": {"F": 89, "Ir": 10}}], "zero_point_energy_meV_per_atom": 56.0, "vibrational_free_energy_meV_per_atom": {"50 K": 55, "100 K": 53, "200 K": 40, "298 K": 18, "600 K": -85, "1000 K": -279}, "vibrational_entropy_J_per_K_mol_atoms": {"50 K": 2.8, "100 K": 7.7, "200 K": 17.2, "298 K": 24.6, "600 K": 40.1, "1000 K": 52.4}, "isochoric_heat_capacity_J_per_K_mol_atoms": {"50 K": 4.5, "100 K": 10.2, "200 K": 17.1, "298 K": 20.3, "600 K": 23.5, "1000 K": 24.4}, "isochoric_specific_heat_at_298_K_J_per_g_K": 0.519, "mean_on_site_force_constant_N_per_m": {"Li": 41, "Ir": 980, "F": 158}, "rms_displacement_along_one_axis_at_298_K_Å": null, "rms_displacement_along_one_axis_at_0_K_Å": null, "rms_displacement_by_axis_at_298_K_Å": null}, "structure": {"cell": {"a": 4.995, "c": 13.638}, "sites": [["Li", "3a", 0, 0, 0], ["Ir", "3b", 0, 0, 0.5], ["F", "18f", 0.0133, 0.3753, 0.2477]], "relaxed_in": "r²SCAN", "starting_structure": "a measured one from the Crystallography Open Database"}, "ground_state": {"method": "r²SCAN", "program": "dft", "energy_above_hull_meV_per_atom": 0, "magnetic_order": "antiferromagnetic"}, "notes_on_the_results": {"notes": ["No mode is imaginary at the wavevectors that were calculated. Between them the interpolation dips to 9i cm⁻¹ in a few modes, which is probably its own error. Calculated directly at q = (1/8, 0, 1/2), where it gave 7i, the lowest mode is 25 cm⁻¹.", "At Γ the optical modes are at 48, 61, 64, 88, 99, 104, 109, 111, 151, 157, 198, 199, 203, 214, 214, 223, 240, 243, 243, 245, 258, 267, 267, 271, 272, 278, 289, 297, 303, 306, 333, 349, 351, 367, 462, 606, 608, 608, 615, 620, 621, 634, 660, 672 and 676 cm⁻¹. That is without the field of a longitudinal wave, with which the highest is 689 cm⁻¹.", "On the zone's boundary, where a wave doubles the cell, the lowest mode at each point is 22 cm⁻¹ at q = (0, 0, 3/2), 36 cm⁻¹ at q = (1/4, 0, 1/4), 37 cm⁻¹ at q = (1/2, 0, 1/2), 40 cm⁻¹ at q = (1/4, 1/4, 3/4), 54 cm⁻¹ at q = (0, 1/4, 5/4) and 58 cm⁻¹ at q = (1/2, −1/4, 3/4). The softest has 62% of its kinetic energy on F and 37% on Li. Li moves furthest.", "The displacements are unsettled and may be far off, and the sums at 50 to 200 K are less sure than the rest, since they rest on the longest waves, which the interpolation makes too soft.", "The forces are those of its calculated antiferromagnetic order at 0 K.", "The dispersion's lines are in the reciprocal axes of the conventional cell, and run from Γ up to the wave that doubles the cell in which modes are counted, so each point also has the modes that are folded onto it. A point with * is interpolated, which is least sure for the lowest branches, and can make a real mode imaginary. At ζ = 0 the longitudinal modes have their shift for that direction. On a superlattice under 10 Å across, a low mode with * can be off by half or more, as one was in our test of HfVGe. The moments make some equivalent directions unlike. Each line is only one of those, and its indices don't say which. Here the interpolation may well make the lowest modes too soft.", "The remaining notes are on the crystal's structure and ground state.", "In its magnetic order, a distortion strains the crystal by up to 1.0% and shifts atoms by up to 0.03 Å, which is averaged out in the structure that is given.", "Without a U, the gap in r²SCAN of a compound with moments on an open d shell can be several times too narrow.", "By the formula's charges, its Ir has four 5d electrons, and in an octahedron spin–orbit coupling usually leaves such an ion with no moment (J = 0). So the real crystal may well have no moments on Ir, and no order of them. In our tests K₂OsBr₆ and Ba₂YIrO₆ kept their moments even with the coupling, though both are really non-magnetic (Warzanowski et al., doi:10.1103/PhysRevB.108.125120, 2023; and Hammerath et al., arXiv:1707.06027, 2017)."]}, "run_times": {"this_property": ["r²SCAN single point, 235 runs (spin-polarised): from 43 s (32 atoms, 160 k-points) to 8.2 min (64 atoms, 80 k-points) on 16 vCPUs (AMD EPYC), summing to 10 h.", "r²SCAN single point, 24 runs (256 atoms, 20 k-points, spin-polarised): 7.2 to 13 min each on 32 vCPUs (AMD EPYC), summing to 3.9 h.", "PBEsol+U single point, 4 runs (32 atoms, spin-polarised): from 7 s (24 k-points) to 30 s (108 k-points) on 16 vCPUs (AMD EPYC), summing to 80 s.", "PBEsol+U search for the lowest filling of the orbitals (32 atoms, 8 k-points, spin-polarised, light settings): 2.4 min on 4 vCPUs (AMD EPYC).", "PBEsol+U relaxation (32 atoms, 60 k-points, spin-polarised, 11 steps): 48 s on 16 vCPUs (AMD EPYC).", "PBEsol+U single point with band energies, 2 runs (32 atoms, 108 k-points, spin-polarised): 36 s (bands at 66 k-points) and 62 s (bands at 186 k-points) on 16 vCPUs (AMD EPYC).", "PBEsol+U DFPT permittivity and Born charges with their ground state (32 atoms, 108 k-points, 160-point k-mesh for the field's response in a reduced basis, spin-polarised): 10 min on 32 vCPUs (AMD EPYC).", "phonopy, phonon spectrum and thermal properties from given force constants (16 atoms): 8 s on 4 vCPUs (AMD EPYC).", "phonopy, phonon density of states from given force constants (16 atoms): 4 s on 4 vCPUs (AMD EPYC).", "phonopy, phonon dispersion from given force constants (16 atoms): 2 s on 4 vCPUs (AMD EPYC).", "Together these used 293 vCPU-hours."]}}